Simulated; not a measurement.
{"formula": "SrMg3TiN4", "space_group": "I4_1/a", "property": "point defect", "of": {"defect": "Al on Mg's site", "site": ["Mg", "16f", 0.0237, 0.4078, 0.0626]}, "method": {"name": "r²SCAN supercell at one k-point, searched from several starting structures in PBEsol, corrected for its size, and set against HSE06's band edges", "program": "VASP 6.6.1, with our DFT code for the band edges and the permittivity, and pydefect 0.10.1 for the correction"}, "notes": ["The remaining notes are on the crystal's structure and ground state.", "The gap in r²SCAN is typically 20 to 30% too narrow, by our tests."], "caution": "Some of these results are doubtful; see the notes after them.", "values": {"host_band_gap_eV": 3.59, "stable_charges": [1, 0, -1], "transition_levels": [{"charges": "+1/0", "above_valence_band_eV": 3.18, "below_conduction_band_eV": 0.41}, {"charges": "0/-1", "above_valence_band_eV": 3.5, "below_conduction_band_eV": 0.09}], "formation_energy_with_fermi_level_at_valence_band_top_eV": {"+1": -2.13, "0": 1.05, "-1": 4.55}, "formation_energy_with_fermi_level_in_mid_gap_eV": -0.33, "growth_for_these_energies": {"favours_the_defect": "most", "chemical_potentials_from_elements_at_0_K_eV": {"Al": -0.91, "Mg": -0.08}, "in_equilibrium_with": ["solid SrTiN₂ from the Materials Project", "solid AlN from the Materials Project", "solid SrMg₂ from the Materials Project", "solid MgTi₅N₆ from Alexandria"]}, "unpaired_electrons": {"+1": 0, "0": 1, "-1": 0}, "capture_of_a_carrier": {"charge_before": 0, "captures": "hole", "zero_phonon_line_eV": 3.18, "relaxation_energy_eV": 0.61, "mean_phonon_energy_meV": 60, "huang_rhys_factor": 10.1, "classical_barrier_to_nonradiative_capture_eV": 2.73, "emission_peak_if_radiative_eV": 2.58, "emission_width_at_300_K_eV": 0.5}}, "structure": {"origin_choice": 2, "cell": {"a": 11.845, "c": 13.731}, "sites": [["Sr", "16f", 0.2446, 0.0042, 0.3155], ["Mg", "16f", 0.0158, 0.4021, 0.8177], ["Mg", "16f", 0.023, 0.4083, 0.5596], ["Mg", "16f", 0.0237, 0.4078, 0.0626], ["Ti", "16f", 0.0273, 0.4205, 0.31], ["N", "16f", 0.0631, 0.0862, 0.4276], ["N", "16f", 0.0657, 0.0787, 0.1943], ["N", "16f", 0.0758, 0.0759, 0.6864], ["N", "16f", 0.0848, 0.0837, 0.9422]], "relaxed_in": "r²SCAN", "starting_structure": "a guess, made by putting other elements into another crystal's structure, and relaxing or resizing it with learned potentials"}, "ground_state": {"method": "r²SCAN", "program": "our DFT code", "energy_above_hull_meV_per_atom": 0, "magnetic_order": "none"}, "notes_on_the_results": {"notes": ["Charges from +1 to −1 were calculated, in a supercell of 72 atoms whose images lie 10.8 Å apart. There, at one mean-value k-point, away from Γ, VASP relaxed 13 defect structures with PBEsol, and then, with r²SCAN, the best at each charge that the defect held. A relaxation stops, often at its first step in the second functional, once it is predicted to gain under 4 meV more in the first or 8 meV in the second, and that gain is counted. One that runs out of steps may have up to 50 meV left. The size correction (after Kumagai and Oba) uses a static permittivity of 15 to 22 by axis. Of three sites it is on the one that is lowest at a charge of +1, by 0.07 and 0.08 eV in PBEsol. Its other charges were started only there, and on another site its levels may differ.", "Aligned by the mean electrostatic potential, HSE06's valence-band top lies 0.51 eV below r²SCAN's, and its conduction-band bottom 0.03 eV above r²SCAN's, whose gap is 3.06 eV with the supercell's settings. Unless it is said below, a deep level stays put while those edges move, so its depth changes by that edge's shift.", "At a charge of +1, it has 4 N at 1.91 to 1.98 Å, where Mg had 4 N at 2.06 to 2.21 Å. At a charge of 0, with one unpaired electron and 55% of the atoms' spin on four Ti and two N, it has 4 N at 1.90 to 1.98 Å, where Mg had 4 N at 2.06 to 2.21 Å. At a charge of −1, it has 4 N at 1.89 to 1.99 Å, where Mg had 4 N at 2.06 to 2.21 Å.", "At a charge of 0 the defect can capture a hole from the valence-band top, which frees 3.18 eV. The atoms then move, by 1.5 amu^½ Å in mass-weighted distance, and give 0.61 eV to phonons, so the emission peaks at 2.58 eV. Of that relaxation, 0.17 eV is the correction for the cell's size, mostly for the ions' polarisation beyond it. The motion and its forces are only those within the cell. By the forces that set off that motion, the phonons' mean energy is 60 meV, and so the Huang–Rhys factor is 10. That makes the band 0.45 eV wide at half its height in the cold, and 0.50 eV at 300 K. The two states' parabolas cross 2.7 eV up, which is the classical barrier to capture without light. Any error in HSE06's gap passes into these energies. Stiff modes rule the phonons' mean energy, so the Huang–Rhys factor is a lower bound. In our tests in GaN, this method's emission peaks were 0.15 to 0.9 eV too low.", "N₂ is taken as no richer than at 1000 K and 1 bar, and all else is at 0 K. With the Fermi level less than 2.13 eV above the valence-band top its energy is below zero, so it would form until it had pushed the Fermi level back.", "The level (0/−1) lies so near the conduction-band bottom that the charge −1 may not be stable. Only the nearest neighbours are listed, so longer bonds may be left out. HSE06 often makes so wide a gap too narrow, by a few tenths of an eV or, in the widest, by over 2 eV, so levels may lie further from one edge or both than is given, and one just inside the true gap may be missed. The edges' error also passes into the formation energies of charged states, and of those with a shallow or localised carrier."], "on_the_method": {"known_error": "Twenty donors' levels were 0.15 eV from measured ones on average, but the seven deeper than 0.1 eV were 0.4 off and the worst 1.4; formation energies were 0.5 eV off for Schottky and Frenkel pairs, nearly all in halides, and a like calculation of neutral oxygen vacancies was 0.8 eV off."}}, "run_times": {"this_property": ["Our DFT code, r²SCAN single point (72 atoms, 16 k-points): 14 s on 16 vCPUs (Intel Xeon).", "Our DFT code, HSE06 single point with band energies (72 atoms, 2×2×2 k-mesh, bands at 2 k-points): 4.5 min on 32 vCPUs (Intel Xeon).", "Our DFT code, r²SCAN single point with band energies (72 atoms, 3×3×3 k-mesh, bands at 4 k-points): 13 s on 16 vCPUs (AMD EPYC).", "Our DFT code, r²SCAN DFPT Γ-point phonons, permittivity and Born charges with their ground state (72 atoms, 16 k-points, further k-points of its own for the field's response): 10 min on 16 vCPUs (Intel Xeon).", "pydefect, finite-size charge corrections, 19 runs: 2 s each on 4 vCPUs (Intel Xeon), summing to 38 s.", "Its runs, timed or not, include those on the perfect crystal, and any on an element, but not those behind its hull of competing phases."]}}